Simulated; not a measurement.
{"formula": "Ti2Ni2GaSb", "space_group": "I-42d", "property": "lattice thermal conductivity", "of": {"temperature_K": 300}, "method": {"name": "the phonons' Boltzmann equation with three-phonon, four-phonon and isotope scattering, and wave-like tunnelling between branches, on forces from r²SCAN", "program": "The DFT code, phono3py 4.13 and FourPhonon 1.3, with our own scripts for the force constants", "known_error": "In our test of r²SCAN near 300 K on 44 crystals that are bonded in three dimensions, it lay typically 13% above single crystals' measured values and 50% above polycrystals', and one in ten was off by a factor of 2."}, "notes": ["The conductivity is a mean over directions, for the perfect lattice as it is at 0 K, whether or not that survives to this temperature.", "The force constants were fitted to the forces in 118 randomly displaced supercells, with Born charges found by perturbation theory with r²SCAN.", "The strongest bonds set the cubic forces' share, which says little of a loosely held atom.", "The carriers' medians are weighted by the heat that each mode carries, and that of the free path needn't be the product of the other two. These medians follow whichever modes still carry the heat, so more scattering can raise them.", "Branches are counted from the lowest at each wavevector.", "The phonons' mesh has 810 wavevectors, and a listed mode's share of the heat is that of all its equivalent wavevectors together. The modes nearest Γ also stand for the longer waves that the mesh misses, so their shares, and those of the lowest frequencies, depend on the mesh.", "Tunnelling between branches is in the conductivity, and is left out of the shares of the heat and of the medians.", "The crystal is taken as perfectly ordered, and any mixing of its elements on one kind of site, as in a solid solution, would usually lower the conductivity, and greatly if their masses differ widely.", "Wavevectors q are in the reciprocal axes of the conventional cell.", "The values leave out spin–orbit coupling.", "The remaining notes are on the crystal's structure and ground state.", "In an intermetallic compound, boride, carbide or silicide of a transition metal, the gap in r²SCAN can be too wide as well as too narrow."], "structure": {"cell": {"a": 5.783, "c": 11.537}, "sites": [["Ti", "8c", 0, 0, 0.2422], ["Ni", "8d", 0.2453, 0.25, 0.125], ["Ga", "4a", 0, 0, 0], ["Sb", "4b", 0, 0, 0.5]], "relaxed_in": "r²SCAN", "starting_structure": "a calculated one from the Open Quantum Materials Database"}, "values": {"conductivity_W_per_m_K": 13, "conductivity_by_axis_W_per_m_K": {"a": 14, "b": 14, "c": 12}, "isotopically_pure_conductivity_W_per_m_K": 14, "conductivity_in_100_nm_grains_W_per_m_K": 7.2, "conductivity_by_axis_within_one_100_nm_grain_W_per_m_K": {"a": 7.5, "b": 7.5, "c": 6.6}, "frequency_below_which_heat_is_carried_in_100_nm_grains_cm-1": {"50%": 91, "90%": 162}, "percent_of_heat_by_the_lowest_three_branches_in_100_nm_grains": 72, "lattice_thermal_diffusivity_mm2_per_s": 5.6, "isochoric_heat_capacity_MJ_per_m3_K": 2.36, "heat_carriers": {"median_free_path_nm": 74, "median_speed_km_per_s": 3.2, "median_lifetime_ps": 20, "percent_of_heat_capacity_that_carries_half_the_heat": 1.0}, "frequency_below_which_heat_is_carried_cm-1": {"50%": 75, "90%": 143}, "percent_of_heat_by_frequency_cm-1": {"0 to 40": 21, "40 to 60": 16, "60 to 80": 18, "80 to 100": 18, "100 to 120": 13, "120 to 140": 4, "140 to 160": 5, "160 to 180": 1, "over 180": 5}, "percent_of_heat_by_branch": {"1": 24, "2": 28, "3": 31, "4": 3, "5": 1, "6": 1, "7 to 36": 12}, "modes_that_carry_the_most_heat": [{"branch": 3, "at": "q = (1/9, 0, 1/5)", "equivalent_wavevectors": 8, "frequency_cm-1": 51, "speed_km_per_s": 5.8, "lifetime_ps": 51, "percent_of_heat": 4.4}, {"branch": 3, "at": "q = (1/9, 0, 0)", "equivalent_wavevectors": 4, "frequency_cm-1": 38, "speed_km_per_s": 5.9, "lifetime_ps": 58, "percent_of_heat": 3.2}, {"branch": 3, "at": "q = (1/9, 1/9, 1/5)", "equivalent_wavevectors": 8, "frequency_cm-1": 64, "speed_km_per_s": 5.7, "lifetime_ps": 37, "percent_of_heat": 2.7}, {"branch": 1, "at": "q = (1/9, 0, 0)", "equivalent_wavevectors": 4, "frequency_cm-1": 22, "speed_km_per_s": 3.4, "lifetime_ps": 150, "percent_of_heat": 2.7}, {"branch": 2, "at": "q = (1/9, 0, 0)", "equivalent_wavevectors": 4, "frequency_cm-1": 22, "speed_km_per_s": 3.4, "lifetime_ps": 150, "percent_of_heat": 2.7}, {"branch": 2, "at": "q = (1/9, 0, 1/5)", "equivalent_wavevectors": 8, "frequency_cm-1": 30, "speed_km_per_s": 3.4, "lifetime_ps": 79, "percent_of_heat": 2.3}, {"branch": 3, "at": "q = (2/9, 1/9, 1/5)", "equivalent_wavevectors": 16, "frequency_cm-1": 89, "speed_km_per_s": 5.3, "lifetime_ps": 20, "percent_of_heat": 2.1}, {"branch": 3, "at": "q = (1/9, 1/9, 0)", "equivalent_wavevectors": 4, "frequency_cm-1": 54, "speed_km_per_s": 5.8, "lifetime_ps": 48, "percent_of_heat": 2.1}], "heat_capacity_weighted_anharmonic_linewidth_percent_of_frequency": 0.48, "cubic_forces_at_classical_thermal_displacements_percent_of_harmonic": 14, "four_phonon_percent_of_heat_carrying_phonons_scattering": 2, "tunnelling_percent_of_conductivity": 2}, "ground_state": {"method": "r²SCAN", "program": "dft", "energy_above_hull_meV_per_atom": 0, "magnetic_order": "none"}, "notes_on_the_results": {"notes": ["The conductivity would be 3% higher without four-phonon scattering, and unchanged in the relaxation-time approximation.", "Our own correction for the longest sound waves, which phono3py's mesh samples poorly, gives 11% of the conductivity.", "The grains' walls are taken to scatter every phonon. The conductivity in grains includes 0.26 W/(m K) of tunnelling, which was calculated again with the walls' scattering added to the modes' widths. The values by axis within one grain include tunnelling.", "By the fitted force constants, the lowest optical mode at Γ is 122 cm⁻¹, moving the atoms mostly perpendicular to c, with 62% of its kinetic energy on Sb and 19% on Ti; and the lowest mode of the waves that double the cell, at the zone-boundary point q = (0, 0, 1), is 87 cm⁻¹, moving the atoms mostly perpendicular to c, with 36% of its kinetic energy on Sb, 25% on Ni, 20% on Ti and 19% on Ga. A mode can be low because its atoms are heavy, so these shares needn't show which atom is held most loosely.", "A separate calculation of its harmonic spectrum, by frozen waves, found no imaginary mode at its own wavevectors."]}, "run_times": {"this_property": ["Drawing of randomly displaced supercells: 2 s on 4 vCPUs (Intel Xeon).", "r²SCAN single point, 98 runs: from 8 s (48 atoms, 2×2×2 k-mesh) to 40 s (60 atoms, 16 k-points) on 16 vCPUs (AMD EPYC), summing to 33 min.", "r²SCAN single point, 24 runs (36 atoms): from 28 s (9 k-points) to 48 s (12 k-points) on 4 vCPUs (AMD EPYC), summing to 15 min.", "r²SCAN DFPT permittivity and Born charges with their ground state (12 atoms, 200 k-points, further k-points of its own for the field's response): 21 s on 16 vCPUs (AMD EPYC).", "phono3py and FourPhonon, phonon Boltzmann transport with three-phonon scattering and randomly sampled four-phonon processes, after a fit of force constants to given forces (12 atoms, 810 three-phonon q-points): 4.2 min on 16 vCPUs (AMD EPYC).", "Together these used 11 vCPU-hours."]}}